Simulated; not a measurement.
{"series": "Core levels after adsorption of the compounds MF6 on bare C54-TiSi₂(001)", "what_changes": "the central atom M", "about": "These values are gathered from the members' own records, and the series may have further members that aren't given here. A pair of members is compared in the methods that have both. The methods disagree on it if two put it in opposite orders, each by more than any stated margin, and it's otherwise too close to tell if one is within that margin. Signs are counted likewise. A percentage is null where the mean size is within the margin. Agreement between methods doesn't show that they're right.", "quantities": [{"quantity": "shift of the named atom's line from the free molecule's, in eV", "methods_and_checks": ["Plane-wave PAW DFT in VASP 6.6.1, as the difference of total energies with and without a core hole, corrected on a surface for the hole's periodic images. Each functional takes the same structure, which r²SCAN+rVV10 in our DFT code relaxed, mostly from a learned potential's proposal. Each element's binding energies are tied to one measured line, so the functionals' agreement on their size shows little, and it's their changes between members that test them. The runs have a frozen core, and on our test molecules r²SCAN's 2p shifts of Al, Si, P and S were on average 6 to 7% larger than all-electron PySCF's, by up to 0.6 eV, and some metals' were off by as large a share or more. A small shift whose initial- and final-state parts nearly cancel can be off by a larger one. A member with unlike atoms of an element gives the sort that its note names. Unless the quantity names an element, that atom can be of another element from one member to the next, as the one that binds comes first. Outside metals each face has its own zero, its vacuum level, so a change of binding energy between faces includes that of their potentials, and spectra wouldn't show it as it stands. Members can differ in their site and coverage, and their own records have the known errors."], "members": [{"member": "MoF6", "note": "3d5/2 of Mo in MoF6, bonded to 6 F, and to 2 Si of the surface; counted from free MoF6's Mo bonded to 6 F; its own record has a doubt; its sort is unchecked against measurements", "r²SCAN": -10.14, "RPBE": -9.62, "PBEsol": -9.43}, {"member": "WF6", "note": "4f7/2 of W in WF6, bonded to 6 F, and to 2 Si and Ti of the surface; counted from free WF6's W bonded to 6 F; its sort is unchecked against measurements", "r²SCAN": -8.84, "RPBE": -8.31, "PBEsol": -8.15}], "agreement": {"margin": 0.1, "all methods": {"on_each_member's_sign": {"agree": 2, "disagree": 0}, "on_each_pair's_order": {"agree": 1, "disagree": 0}}, "RPBE against r²SCAN": {"on_each_member's_sign": {"agree": 2, "disagree": 0}, "on_each_pair's_order": {"agree": 1, "disagree": 0}, "mean_difference": 0.525, "mean_absolute_difference_as_percent_of_the_mean_size": 5.5, "mean_absolute_difference_in_changes_between_members_as_percent_of_their_mean_size": 0.8}, "PBEsol against r²SCAN": {"on_each_member's_sign": {"agree": 2, "disagree": 0}, "on_each_pair's_order": {"agree": 1, "disagree": 0}, "mean_difference": 0.7, "mean_absolute_difference_as_percent_of_the_mean_size": 7.4, "mean_absolute_difference_in_changes_between_members_as_percent_of_their_mean_size": 1.5}}}, {"quantity": "F 1s binding energy from the Fermi level, in eV", "methods_and_checks": ["Plane-wave PAW DFT in VASP 6.6.1, as the difference of total energies with and without a core hole, corrected on a surface for the hole's periodic images. Each functional takes the same structure, which r²SCAN+rVV10 in our DFT code relaxed, mostly from a learned potential's proposal. Each element's binding energies are tied to one measured line, so the functionals' agreement on their size shows little, and it's their changes between members that test them. The runs have a frozen core, and on our test molecules r²SCAN's 2p shifts of Al, Si, P and S were on average 6 to 7% larger than all-electron PySCF's, by up to 0.6 eV, and some metals' were off by as large a share or more. A small shift whose initial- and final-state parts nearly cancel can be off by a larger one. A member with unlike atoms of an element gives the sort that its note names. Unless the quantity names an element, that atom can be of another element from one member to the next, as the one that binds comes first. Outside metals each face has its own zero, its vacuum level, so a change of binding energy between faces includes that of their potentials, and spectra wouldn't show it as it stands. Members can differ in their site and coverage, and their own records have the known errors."], "members": [{"member": "MoF6", "note": "1s of F in MoF6, bonded to Mo, and to Ti of the surface; its own record has a doubt; its sort is unchecked against measurements", "r²SCAN": 684.39, "RPBE": 684.32, "PBEsol": 684.5}, {"member": "WF6", "note": "1s of F in WF6, bonded to W, and to Ti of the surface; the mean of 2 at 684.00 and 1 at 684.56 in r²SCAN; its sort is unchecked against measurements", "r²SCAN": 684.19, "RPBE": 684.16, "PBEsol": 684.31}], "agreement": {"margin": 0.1, "all methods": {"on_each_member's_sign": {"agree": 2, "disagree": 0}, "on_each_pair's_order": {"agree": 1, "disagree": 0}}, "RPBE against r²SCAN": {"on_each_member's_sign": {"agree": 2, "disagree": 0}, "on_each_pair's_order": {"agree": 1, "disagree": 0}, "mean_difference": -0.05, "mean_absolute_difference_as_percent_of_the_mean_size": 0.0, "mean_absolute_difference_in_changes_between_members_as_percent_of_their_mean_size": 20.0}, "PBEsol against r²SCAN": {"on_each_member's_sign": {"agree": 2, "disagree": 0}, "on_each_pair's_order": {"agree": 1, "disagree": 0}, "mean_difference": 0.115, "mean_absolute_difference_as_percent_of_the_mean_size": 0.0, "mean_absolute_difference_in_changes_between_members_as_percent_of_their_mean_size": 5.0}}}, {"quantity": "shift from the substrate's own line, of a surface atom that the species has changed, in eV", "methods_and_checks": ["Plane-wave PAW DFT in VASP 6.6.1, as the difference of total energies with and without a core hole, corrected on a surface for the hole's periodic images. Each functional takes the same structure, which r²SCAN+rVV10 in our DFT code relaxed, mostly from a learned potential's proposal. Each element's binding energies are tied to one measured line, so the functionals' agreement on their size shows little, and it's their changes between members that test them. The runs have a frozen core, and on our test molecules r²SCAN's 2p shifts of Al, Si, P and S were on average 6 to 7% larger than all-electron PySCF's, by up to 0.6 eV, and some metals' were off by as large a share or more. A small shift whose initial- and final-state parts nearly cancel can be off by a larger one. A member with unlike atoms of an element gives the sort that its note names. Unless the quantity names an element, that atom can be of another element from one member to the next, as the one that binds comes first. Outside metals each face has its own zero, its vacuum level, so a change of binding energy between faces includes that of their potentials, and spectra wouldn't show it as it stands. Members can differ in their site and coverage, and their own records have the known errors."], "members": [{"member": "MoF6", "note": "2p3/2 of surface Ti bonded to 7 Si, and to F of the species; its own record has a doubt; its sort is unchecked against measurements", "r²SCAN": 0.99, "RPBE": 0.92, "PBEsol": 0.92}, {"member": "WF6", "note": "2p3/2 of surface Ti bonded to 8 Si, and to F of the species; its sort is unchecked against measurements", "r²SCAN": 0.94, "RPBE": 0.86, "PBEsol": 0.86}], "agreement": {"margin": 0.1, "all methods": {"on_each_member's_sign": {"agree": 2, "disagree": 0}, "on_each_pair's_order": {"agree": 0, "disagree": 0, "too_close_to_tell": 1}}, "RPBE against r²SCAN": {"on_each_member's_sign": {"agree": 2, "disagree": 0}, "on_each_pair's_order": {"agree": 0, "disagree": 0, "too_close_to_tell": 1}, "mean_difference": -0.075, "mean_absolute_difference_as_percent_of_the_mean_size": 7.8, "mean_absolute_difference_in_changes_between_members_as_percent_of_their_mean_size": null}, "PBEsol against r²SCAN": {"on_each_member's_sign": {"agree": 2, "disagree": 0}, "on_each_pair's_order": {"agree": 0, "disagree": 0, "too_close_to_tell": 1}, "mean_difference": -0.075, "mean_absolute_difference_as_percent_of_the_mean_size": 7.8, "mean_absolute_difference_in_changes_between_members_as_percent_of_their_mean_size": null}}}]}